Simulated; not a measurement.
{"step": "Hf(NH2)Cp2Cl* → Hf(HCl)Cp2(NH)*", "abbreviations": {"Cp": "cyclopentadienyl, C5H5"}, "face": "HfN(100)", "about": "Part of a network of reactions for the thermal atomic layer deposition of HfN on itself. The slab was cut from the crystal at rev-vdW-DF2's lattice (a = 4.529 Å), and is 6.9 Å thick, with its lowest 50% of atoms held and Hf and N outermost. In rev-vdW-DF2 it had the lowest surface energy of 6 endings with the film's own formula, of 6 low-index faces that aren't polar, each in its smallest cell. In rev-vdW-DF2's tests of this slab with Cl, CO and an adatom, a finer k-mesh than the energies' moved an energy of adsorption by up to 0.02 eV (1.1%), a wider cell (where the site was the same) by 0.01 eV (0.6%), and more held layers by 0.07 eV (3.0%), where the percentages are of those energies' mean size. Its low work function can bring the program's warning of density in the vacuum, but 7.5 Å more vacuum moved the energies of NH₃, NH₂ and Br by at most 0.001 eV (0.1% of their binding). Vibrations are taken on a rigid slab, so by the reduced mass the stretch of a bond to one of its N, other than H's, can be a quarter or more too low.", "method": "Plane-wave PAW DFT in our DFT code. rev-vdW-DF2 made the structures and vibrations, from starts that learned potentials proposed, and r²SCAN+rVV10, optB88-vdW and RPBE are single points on those structures. optB88-vdW is close kin to rev-vdW-DF2, so their agreement shows little, and RPBE has no dispersion, so it binds large fragments too weakly. A star marks what is adsorbed. Each fragment is alone in its cell on a clean face, where a film that grows is crowded and rough. Energies are electronic, with no zero-point energy unless they say so. The slab is Hf60N60, with its lowest 60 atoms held, in a cell of 1.54 nm² by 27.5 Å, with a dipole correction. Its k-mesh is 2×2 shifted for structures and 3×3 shifted for energies, which are extrapolated from a Gaussian smearing of 0.2 eV. Each energy had a search for lower electronic states. rev-vdW-DF2's also tested for a magnet, and the other methods have spin only where it found one. Wavenumbers are with the slab held still, so by the reduced mass the stretch of a bond to one of its atoms is too low, by up to about half where that atom is much the lighter. Reactants and products are each at their lowest found, and apart, from runs that aren't among those timed here. Atoms count as bonded within 1.22 times the sum of their covalent radii plus 0.1 Å, and hollows of different stacking aren't told apart.", "search": "The learned potential PET-MAD began 36 scans and 80 guesses with the bonds half made, and refined the lowest. A second search began from a low pose of Hf(NH2)Cp2Cl* that DFT had relaxed. DFT tried 1 of the lowest paths, and a lower one may exist. Moves between sites and conformers are taken to be faster than the step. One calculator jumped between all these structures, which is the likely cause of any warning on its trajectory's energy.", "known_errors": ["Against 15 barriers of small molecules on Ru, Rh, Ir and NiAl, derived from measurements (three are those of functionals that match molecular beams, one of them RPBE), the mean absolute error was 0.41 eV (46% of the mean size) in rev-vdW-DF2, 0.50 (55%) in r²SCAN+rVV10, 0.35 (39%) in optB88-vdW and 0.16 (18%) in RPBE. On average rev-vdW-DF2 put the 7 from the gas 0.56 eV (77%) too low, the 5 splittings on the surface 0.29 eV (31%) too low and the 3 recombinations 0.28 eV (22%) too high. In rev-vdW-DF2, 29 differences between them of over 0.2 eV (0.87 on average) were 58% off, and 86% had the right sign. So rev-vdW-DF2 missed our pass mark (0.2 eV and 25%, with differences under 50% off and 85% right in sign). RPBE met it. Trends between faces are barely tested. No measured case had a halogen, a precursor or a large ligand, or was on Mo or a silicide.", "In all 26 whole reactions that were checked against tabulated enthalpies (of metal halides, carbonyls and RuO₄), all four methods put the way from the gaseous precursor to the film too far uphill, by a mean 1.6 to 1.9 eV a molecule (47% to 57% of the mean size). Their spread doesn't show this error, and how it's shared among the steps is unknown.", "A random 162 steps were searched again on PET-MAD alone, about three times as hard and from another seed. In rev-vdW-DF2 its top was over 0.1 eV lower (about 14% of a typical barrier) in 24, and that much higher in 11. Only 10 of the lower ones were converged saddles that lead to the products, and those were at most 0.5 eV lower.", "As a test of the program alone, VASP made r²SCAN+rVV10 single points on the same structures for 1099 steps of smaller fragments without spin. Its barriers differed from our DFT code's by a mean 0.004 eV (0.6% of their mean size), and by at most 0.03."], "outcome": "On the lowest proposed path DFT couldn't converge this step's saddle, so the barrier is only an estimate, which may be too high or too low. The top is no stationary point: DFT relaxed it with its reacting coordinates held where PET-MAD's path was highest, and with springs on any other bond within the adsorbate that was about to part. Its distances from the slab were held too, as a first relaxation slid away from that point or was otherwise unsound. ", "in_rev-vdW-DF2": {"apart": {"Hf(NH2)Cp2Cl*": "Hf to 4 Hf and 1 N; C to 1 Hf (×2); Cl to 1 Hf; N to 1 Hf"}, "at_the_top": {"bonds_to_the_slab_Å": {"C14–Hf(s)": [2.58], "H15–Hf(s)": [2.11], "Cl22–Hf(s)": [2.82], "N23–Hf(s)": [2.09]}, "own_bonds_Å": {"Hf1–C2": 2.5, "Hf1–C4": 2.44, "C2–C4": 1.42, "Hf1–C6": 2.46, "C4–C6": 1.43, "Hf1–C8": 2.48, "C6–C8": 1.42, "Hf1–C10": 2.51, "C2–C10": 1.41, "C8–C10": 1.43, "Hf1–C12": 2.43, "Hf1–C14": 2.42, "C12–C14": 1.45, "Hf1–C16": 2.41, "C14–C16": 1.45, "Hf1–C18": 2.56, "C16–C18": 1.42, "Hf1–C20": 2.58, "C12–C20": 1.42, "C18–C20": 1.41, "Hf1–Cl22": 3.04, "Hf1–N23": 2.06, "Cl22–H24": 1.3}, "bader_charge_e": -0.8, "bader_charges_e": {"Hf1": 1.9, "C2": -0.13, "C4": -0.18, "C6": -0.16, "C8": -0.17, "C10": -0.16, "C12": -0.19, "C14": -0.31, "C16": -0.2, "C18": -0.12, "C20": -0.12, "Cl22": -0.39, "N23": -1.44}, "work_function_eV": {"clean": 2.87, "with_it": 2.62}, "d_band_centre_of_the_bonded_atoms_when_clean_eV": 1.44, "moment_of_the_cell_μB": 0.8, "largest_move_of_a_slab_atom_Å": 0.32, "wavenumbers_cm-1": "481i 245i 22 32 36 53 68 72 82 84 102 109 151 171 209 232 275 286 296 298 310 373 445 562 574 591 604 634 676 707 752 762 773 792 800 806 823 824 833 847 872 881 884 935 994 999 1027 1049 1049 1052 1070 1109 1155 1200 1243 1287 1346 1355 1362 1399 1402 1414 1419 2419 2792 3035 3112 3115 3123 3127 3135 3137 3141 3155 3324", "structure_Å": "Hf1 0.00 0.00 3.92; C2 -2.15 0.07 5.19; H3 -3.01 0.56 4.73; C4 -1.14 0.72 5.95; H5 -1.13 1.77 6.24; C6 -0.20 -0.28 6.36; H7 0.68 -0.12 6.97; C8 -0.60 -1.52 5.79; H9 -0.11 -2.48 5.92; C10 -1.82 -1.29 5.06; H11 -2.41 -2.04 4.54; C12 2.27 -0.31 3.09; H13 2.57 -1.22 2.57; C14 1.74 0.90 2.49; H15 0.93 0.84 1.72; C16 1.51 1.85 3.57; H17 1.14 2.86 3.45; C18 2.05 1.27 4.75; H19 2.08 1.75 5.73; C20 2.52 -0.03 4.46; H21 2.95 -0.72 5.17; Cl22 -0.10 -2.78 2.70; N23 -1.21 0.29 2.27; H24 -1.35 -2.41 2.67; H25 -2.21 0.32 2.52; Hf(s) 2.01 1.14 -0.06; Hf(s) -0.34 -2.76 -0.12; Hf(s) -1.14 0.36 0.18"}}, "notes": ["Hf(HCl)Cp2(NH)* has no energy, as it relaxed to HfH(cyclo[CCHCHCHCH])Cp(NH)Cl* + H*."], "run_times": ["a search for a fragment's poses with the learned potential PET-MAD (145 atoms): 1,797 s on 16 vCPUs (Intel Xeon).", "a search for a step's saddles with the learned potential PET-MAD, 2 runs (145 atoms): 1,595 to 1,756 s each on 16 vCPUs (Intel Xeon).", "rev-vdW-DF2 search for a saddle and its ends in our DFT code, with the learned potential PET-MAD choosing the steps (145 atoms): 4,070 s on 16 vCPUs (AMD EPYC).", "rev-vdW-DF2 relaxation of a slab in our DFT code (120 atoms): 125 s on 16 vCPUs (AMD EPYC).", "a run of our DFT code that needed more memory (120 atoms): 345 s on 16 vCPUs (AMD EPYC).", "rev-vdW-DF2 single point on a slab in our DFT code, with a search for lower electronic states, 2 runs (120 to 145 atoms): 896 to 1,102 s each on 32 vCPUs (AMD EPYC, Intel Xeon).", "r²SCAN+rVV10 single point on a slab in our DFT code, with a search for lower electronic states (120 atoms): 994 s on 16 vCPUs (Intel Xeon).", "optB88-vdW single point on a slab in our DFT code, with a search for lower electronic states (120 atoms): 323 s on 16 vCPUs (Intel Xeon).", "RPBE single point on a slab in our DFT code, with a search for lower electronic states (120 atoms): 226 s on 16 vCPUs (Intel Xeon).", "rev-vdW-DF2 single point on a slab in our DFT code, with a search for lower electronic states (120 atoms): 122 s on 16 vCPUs (AMD EPYC).", "rev-vdW-DF2 relaxation of a held top in our DFT code, with the learned potential PET-MAD choosing the steps (145 atoms): 2,189 s on 16 vCPUs (Intel Xeon).", "r²SCAN+rVV10 single point on a slab in our DFT code, with a search for lower electronic states (145 atoms): 1,728 s on 32 vCPUs (AMD EPYC).", "optB88-vdW single point on a slab in our DFT code, with a search for lower electronic states (145 atoms): 603 s on 32 vCPUs (AMD EPYC).", "RPBE single point on a slab in our DFT code, with a search for lower electronic states (145 atoms): 949 s on 32 vCPUs (Intel Xeon).", "rev-vdW-DF2 force constants of an adsorbate by finite differences in our DFT code, 5 runs (145 atoms): 2,242 to 4,692 s each on 16 vCPUs (AMD EPYC, Intel Xeon)."]}